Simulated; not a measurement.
{"formula": "CoPd4Au", "space_group": "Pmmm", "property": "Bader charges", "method": {"name": "r²SCAN, with Bader's analysis of the density", "program": "our DFT code", "known_error": "In our tests on over 100 crystals, our DFT code's and VASP's mean charges of an element differed by 0.01 e in the median, and by about 0.3 e at most, in perchlorates, where our DFT code's match a calculation with all the electrons."}, "notes": ["Sites are numbered by element in the order of the structure's list, and are given only where an element's atoms differ by 0.05 e or more.", "A Bader charge is not an oxidation state: in a salt it's usually smaller, and in an alloy it also counts how the atoms share the space.", "Our own script averages the atoms' charges, and gives any maximum of the density on a bond between two like atoms of a non-metal or metalloid to those atoms.", "Electrons between the atoms, as in an electride, count as an atom's unless the density has a maximum there.", "The values leave out spin–orbit coupling.", "The remaining notes are on the crystal's structure and ground state.", "r²SCAN puts the magnetic metals Cr, Fe and Co too low in energy beside many of their compounds, so one that has been made can seem unstable, most of all where that element is among its competing phases.", "r²SCAN can give a metal moments that are too large, or that the real one lacks, and can choose the wrong order."], "values": {"mean_charges_e": {"Co": 0.56, "Pd": -0.11, "Au": -0.13}, "charges_of_unlike_sites_e": {"Pd1": -0.02, "Pd2": -0.19}, "mean_basin_volumes_Å3": {"Co": 11.3, "Pd": 15.3, "Au": 17.0}}, "structure": {"cell": {"a": 2.764, "b": 3.865, "c": 8.372}, "sites": [["Co", "1a", 0, 0, 0], ["Pd", "2q", 0, 0, 0.3232], ["Pd", "2t", 0.5, 0.5, 0.1554], ["Au", "1h", 0.5, 0.5, 0.5]], "relaxed_in": "r²SCAN", "starting_structure": "a calculated one from the Alexandria database"}, "ground_state": {"method": "r²SCAN", "program": "our DFT code", "energy_above_hull_meV_per_atom": 30, "magnetic_order": "ferromagnetic"}, "run_times": {"this_property": ["Our DFT code, r²SCAN single point with Bader charges (6 atoms, 936 k-points, spin-polarised): 82 s on 4 vCPUs (AMD EPYC)."]}}